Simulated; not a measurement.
{"formula": "Bi12GeO20", "space_group": "I23", "property": "self-trapping of a carrier as a small polaron", "of": {"carrier": "hole"}, "method": {"name": "r²SCAN supercell at one k-point, searched from several distortions in PBEsol, with the carrier's self-interaction avoided by taking its energy from an orbital of the distorted, neutral cell and its forces from a run with a twentieth of it, and corrected for the cell's size", "program": "VASP 6.6.1, with our DFT code for the permittivities, and pydefect 0.10.1 for the correction", "known_error": "In 34 cases in oxides and halides, of which only three were free holes, it agreed with measurement on whether a carrier traps itself."}, "notes": ["The values leave out spin–orbit coupling.", "The remaining notes are on the crystal's structure and ground state.", "With spin–orbit coupling a gap in r²SCAN is usually too narrow, so it needn't be nearer the real one than the gap without."], "caution": "Some of these results are doubtful; see the notes after them.", "structure": {"cell": {"a": 10.191}, "sites": [["Bi", "24f", 0.0165, 0.1762, 0.6813], ["Ge", "2a", 0, 0, 0], ["O", "8c", 0.1004, 0.1004, 0.1004], ["O", "8c", 0.3049, 0.3049, 0.3049], ["O", "24f", 0.0127, 0.3663, 0.2514]], "relaxed_in": "r²SCAN", "starting_structure": "a measured one from the Crystallography Open Database"}, "values": {"trapping_energy_eV": null}, "ground_state": {"method": "r²SCAN", "program": "our DFT code", "energy_above_hull_meV_per_atom": 0, "magnetic_order": "none"}, "notes_on_the_results": {"notes": ["The supercell has 66 atoms, and its images lie 10.2 Å apart. In that cell, at one mean-value k-point, away from Γ, VASP relaxed six starting distortions with PBEsol, and then with r²SCAN the lowest that stayed localised. In r²SCAN, at that k-point, the undistorted cell's highest filled orbital is 76% on O and 24% on Bi, counting only what lies within spheres about the atoms. The hole's level is the energy of the highest filled orbital of the distorted, neutral cell.", "The numbers below aren't settled, and the hole may not be trapped at all, since it is spread over many atoms, and bound only by the correction for the cell's size.", "The hole traps itself, and gains 0.25 eV over a free one at the valence-band top. Its level lies 0.94 eV above that edge, and the distortion costs 0.69 eV of that.", "22% of its orbital is on one Bi, with 50% in all on four O nearby. The Bi's 5 bonds to O, of 2.09 to 2.64 Å, shorten by between 0.03 and 0.24 Å.", "These energies already include pydefect's correction for the cell's small size, mostly for the ions' polarisation beyond it. It lowers the hole's energy by 0.27 eV and deepens its level by 0.54 eV, but those parts depend on the supercell, and only the totals belong to the crystal. The correction uses a high-frequency permittivity of 5.7, and a static permittivity of 37.", "Hopping barrier: not settled, since the carrier's equivalent sites lie too far apart for this cell.", "The remaining notes are on the crystal's structure and ground state.", "The ground state's band edges weren't searched for again with spin–orbit coupling, so its gap with that may be too wide.", "Without spin–orbit coupling, a wide gap in r²SCAN of an oxide of Bi is typically within about 10% of the measured edge of absorption."]}, "run_times": {"this_property": ["Our DFT code, r²SCAN single point (33 atoms, 5×5×5 k-mesh): 55 s on 4 vCPUs (Intel Xeon 6975P-C).", "Our DFT code, r²SCAN DFPT Γ-point phonons, permittivity and Born charges with their ground state (33 atoms, 3×3×3 k-mesh, further k-points of its own for the field's response): 2.0 min on 16 vCPUs (AMD EPYC).", "pydefect, finite-size charge corrections, 7 runs: 3 to 6 s each on 4 vCPUs (AMD EPYC), summing to 34 s."]}}